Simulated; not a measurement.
{"formula": "AgSnIrS3", "space_group": "Cmcm", "property": "plasma frequency and Fermi velocity", "method": {"name": "r²SCAN", "program": "The DFT code and BoltzTraP2 26.3.1", "known_error": "In our tests on 28 metals, its plasma frequencies missed the measured ones by 13% in the median and were mostly too high, most of all in the magnets Fe and FeSn, at 1.7 and 2.6 times the measured."}, "notes": ["BoltzTraP2 interpolated the bands from 392 irreducible k-points. The sums over the Fermi surface are at 300 K, without spin–orbit coupling. The plasma frequency is Drude's, unscreened. All electrons are taken to have one mean free path λ, which isn't calculated. Correlations that make electrons heavier are left out.", "The remaining notes are on the crystal's structure and ground state.", "r²SCAN puts Cu's and Ag's filled d levels too high, so such a compound's gap is typically 0.6 to 1.1 eV too narrow, and can close."], "caution": "Some of these results are doubtful; see the notes after them.", "structure": {"cell": {"a": 3.626, "b": 15.474, "c": 9.015}, "sites": [["Ag", "4c", 0, 0.3043, 0.25], ["Sn", "4c", 0, 0.6637, 0.25], ["Ir", "4a", 0, 0, 0], ["S", "4c", 0, 0.045, 0.25], ["S", "8f", 0, 0.4002, 0.0269]], "relaxed_in": "r²SCAN", "starting_structure": "a calculated one from the Open Quantum Materials Database"}, "values": {"plasma_frequency_eV": 0.45, "rms_fermi_velocity_1e5_m_per_s": 1.98, "resistivity_times_mean_free_path_1e-16_ohm_m2": 516, "lowest_plasma_frequency_eV": 0.42, "highest_plasma_frequency_eV": 0.51, "resistivity_times_mean_free_path_along_best_axis_1e-16_ohm_m2": 415, "resistivity_times_mean_free_path_along_worst_axis_1e-16_ohm_m2": 658}, "ground_state": {"method": "r²SCAN", "program": "dft", "energy_above_hull_meV_per_atom": 84, "magnetic_order": "none"}, "notes_on_the_results": {"notes": ["The plasma frequency is 0.51 eV along a, 0.43 along b and 0.42 along c, with a root mean square of 0.45. On their own k-mesh, these sums have 0.043 states per eV and atom at the Fermi level.", "The resistivity times λ is 415 × 10⁻¹⁶ Ω m² along a, 529 along b and 658 along c, with a harmonic mean of 516.", "In this method it has few carriers, whose number rests on a slight overlap of the bands, so these figures are only rough."]}, "run_times": {"this_property": ["r²SCAN single point with band energies, 5 runs (12 atoms, 270 k-points): from 14 s (bands at 165 k-points) to 26 s (bands at 320 k-points) on 16 vCPUs (AMD EPYC), summing to 95 s.", "BoltzTraP2, band interpolation and Boltzmann transport, 3 runs (12 atoms, 5 bands): from 2 s (72 irreducible k-points) to 3 s (392 irreducible k-points) on 4 vCPUs (AMD EPYC), summing to 8 s.", "Together these used 26 vCPU-minutes."]}}